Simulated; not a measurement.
{"title": "Selective deposition: the packing of a layer of BuNH₂ [butylamine] on bare Cu(111)", "series": [{"series": "Selective deposition: a layer of BuNH₂ [butylamine] on each surface", "what_changes": "the surface"}, {"series": "Selective deposition: a layer of each inhibitor on bare Cu(111)", "what_changes": "the inhibitor"}], "layer": "a layer of C₄H₁₀N from BuNH₂, held by N–Cu bonds", "equation": "BuNH₂ → C₄H₁₀N* + ½ H₂", "notation": "A star marks what is bound to the surface.", "method": {"slab": "The slab was cut from the bulk crystal, with 4 atomic layers. The lowest 2 are held at the bulk's places. Its pattern was then repeated in a wider cell. For this record DFT relaxed all but the 54 held atoms of the slab's 108 (Cu₁₀₈), in a periodic cell of 13.08 by 13.08 Å at 120° (1.48 nm²) that is 27.5 Å high.", "dft": "Plane-wave PAW DFT, with a cutoff of 510 eV (around which the plane waves fade out), a 2×2 mesh of k-points shifted from Γ by 0.5 and 0.5 of a step, Gaussian smearing of 0.2 eV and a dipole correction. Each gas is one molecule in a box, at the same cutoff. Structures were converged on r²SCAN+rVV10's own forces, nearly always to 0.04 eV/Å, and to 0.1 unless a doubt says otherwise, by our optimiser, in which a learned potential only chooses the next point. Each energy is then a single point with a search for lower electronic states, magnetic ones included. The values in optB88-vdW, rev-vdW-DF2 and RPBE are such single points on r²SCAN+rVV10's structures, and not those methods' own minima or saddles. RPBE has no dispersion term, so can put a state that dispersion binds, as it does a large adsorbed molecule, far too high.", "form": "Its form is the product of a first reaction on the clean face: scission of its N–H bond. Our rule on r²SCAN+rVV10's rates picked it as the likeliest to last, of the forms that were calculated. The hydrogen that it leaves on the face is taken to go as H₂, with no barrier calculated. The fragment may well go on to lose more, which this layer leaves out.", "search": "Molecules were added one at a time, from 981 starts in all, which the potential PET-MAD (PET-MAD-S 1.6, learned from r²SCAN without spin), with D3(BJ) added, relaxed and ranked. The molecules could change their sites, and evenly spaced starts were tried too. The best were also annealed from 450 K with a second learned potential. At each listed coverage DFT took a few steps from the best few of each search, and relaxed the lowest. A lower packing may exist.", "lower_forms": "In r²SCAN+rVV10, the search for a precursor's reactions on this layer found the layer with a hole 0.18 eV lower. DFT relaxed each such form, in which molecules or protons have moved. The energies below are the lowest forms', but the structures, their other properties and the run times are the first search's. RPBE wasn't run on all those forms, so some energies lack it."}, "known_errors": ["This method's transition states missed our check against measurements: r²SCAN+rVV10 put 18 of 19, mostly of small molecules on silicon and metals, lower against the gas than experiments do, and was off by 0.38 eV on average (76% of their mean size, or 3.7 decades in a rate at 250 °C), and rev-vdW-DF2 by 0.30 eV (59%). A second check judged r²SCAN+rVV10's mean errors by pass marks that we fixed beforehand. Its measurements are mostly of small molecules, and its desorptions mostly of weakly bound ones, near 200 K. The 55 free-energy barriers to desorption from metals were 22% off, mostly too high, which passes, but is no better than guessing one value for all (rev-vdW-DF2 was 30% off, mostly too low, and misses). Without Au and Ag r²SCAN+rVV10's error is 32%, which would miss. The 31 on bare oxides and graphite were 18% off, which passes (rev-vdW-DF2 was 29% off, and misses). The 20 prefactors of desorption were 1.5 decades off, mostly too high, which only just passes, but is no better than guessing one value for all. The 16 free-energy barriers to a first reaction on metals were 26% off, mostly too low, which misses (rev-vdW-DF2 was 26% off, mostly too low, and misses). The 14 free-energy barriers to a layer's decomposition on metals were 51% off, mostly too high, which misses, and is no better than guessing one value for all (rev-vdW-DF2 was 50% off, and misses). The worst was four times too high, in a perfect layer that left its fragments no free site, and 3 more layers gave no value. The 10 chances that a precursor reacts at a collision were 4.2 decades off, too high in 8, which misses, and is no better than guessing one value for all (rev-vdW-DF2 was 4.0 decades off, too high in 8, and misses). About half of those references are our estimates from the dose that saturates a face, whereas the calculation is for its best site. The 12 chances that H₂ or CH₄ reacts at a collision with a metal were 1.6 decades off, too high in 12, which passes (rev-vdW-DF2 was 1.0 decades off, too high in 10, and passes). The 43 full layers' densities were 27% off, which misses. On metals the outcome was right for 42 of 43 molecules that react on heating, and 18 of 27 that leave whole, which misses. Another 5 of its slowest cases hadn't ended. No rate was checked for a precursor of Mo, Ru or Hf, on a native oxide, or for any precursor on a layer.", "Of 30 random early layers that were searched again, twice as hard and from another seed, 28 (nine on conductors) were compared in r²SCAN+rVV10, as the other two had since been given another form. The full layer's count changed in 10 (36%), by one molecule in seven and by two in three, so its density is rough. At the same coverage the mean energy of adding moved by 0.05 eV on average (4% of its mean size), either way. The first molecule's moved by over 0.1 eV in five, and by 0.69 eV (32%) at most.", "Every molecule takes one form, that of the first on the clean face, and counts only if it lies about as close to the face as that. Later reactions, such as further bonds to the face or cross-links, are left out, as are the barriers to adding each molecule. The cell holds a whole number of molecules, so the density comes in steps of 0.67 per nm². A real layer has disorder and gaps that so small a cell can't show.", "Energies are electronic ones, extrapolated to no smearing, with no zero-point, thermal or entropy terms and no spin–orbit coupling. They hold for this slab and coverage, and the slab's size wasn't varied for this case.", "These are calculated steps on ideal slabs, and no forecast of whether or where a film grows, even where the methods agree. A rule that we built on such steps called 22 of 50 published cases of selective deposition rightly (44%), where always saying “no selectivity” gets 25."], "coverages": {"about": "An energy of adding is the equation's, for each molecule that was added since the row before, and is negative where that is favourable. Heights are those of each molecule's top atom above the clean face's four highest heavy atoms. The hidden share and the widest opening (a circle's diameter) are of the molecules' van der Waals spheres, seen from straight above. The spacing is the mean distance to the nearest molecule's foot. Charges are Bader's, for each molecule's largest fragment. All but the energies are r²SCAN+rVV10's.", "in_order": [{"molecules": 0, "per_nm2": 0.0, "dipole_e_Å": 0.01, "work_function_eV": 4.95}, {"molecules": 1, "per_nm2": 0.7, "energy_of_adding_eV": {"r²SCAN+rVV10": -0.4, "rev-vdW-DF2": -0.15, "optB88-vdW": -0.24, "RPBE": 0.94}, "bonds_to_the_face": {"N–Cu": {"for_each_molecule": 2.0, "mean_Å": 1.98}}, "heights_Å": [5.0], "spacing_Å": 13.1, "hidden_share": 0.2, "widest_opening_Å": 8.7, "charge_e": -0.43, "dipole_e_Å": 0.43, "work_function_eV": 4.44}, {"molecules": 2, "per_nm2": 1.3, "bonds_to_the_face": {"N–Cu": {"for_each_molecule": 2.0, "mean_Å": 1.98}}, "heights_Å": [4.8, 4.9], "spacing_Å": 4.6, "hidden_share": 0.41, "widest_opening_Å": 6.2, "charge_e": -0.45, "dipole_e_Å": 0.69, "work_function_eV": 4.1}, {"molecules": 3, "per_nm2": 2.0, "bonds_to_the_face": {"N–Cu": {"for_each_molecule": 2.0, "mean_Å": 1.98}}, "heights_Å": [4.9, 5.1, 5.2], "spacing_Å": 4.3, "hidden_share": 0.6, "widest_opening_Å": 6.3, "charge_e": -0.46, "dipole_e_Å": 0.91, "work_function_eV": 3.87}, {"molecules": 4, "per_nm2": 2.7, "bonds_to_the_face": {"N–Cu": {"for_each_molecule": 2.0, "mean_Å": 1.99}}, "heights_Å": [4.9, 5.0, 5.1, 5.2], "spacing_Å": 3.6, "hidden_share": 0.8, "widest_opening_Å": 1.9, "charge_e": -0.48, "dipole_e_Å": 1.05, "work_function_eV": 3.69}, {"molecules": 5, "per_nm2": 3.4, "bonds_to_the_face": {"N–Cu": {"for_each_molecule": 2.0, "mean_Å": 1.99}}, "heights_Å": [4.8, 5.2, 5.3, 5.8, 5.9], "spacing_Å": 4.4, "hidden_share": 0.88, "widest_opening_Å": 3.3, "charge_e": -0.47, "dipole_e_Å": 1.24, "work_function_eV": 3.43}, {"molecules": 6, "per_nm2": 4.0, "bonds_to_the_face": {"N–Cu": {"for_each_molecule": 2.0, "mean_Å": 1.99}}, "heights_Å": [5.4, 5.4, 5.4, 5.9, 5.9, 5.9], "spacing_Å": 4.4, "hidden_share": 0.99, "widest_opening_Å": 0.3, "charge_e": -0.48, "dipole_e_Å": 1.37, "work_function_eV": 3.27}, {"molecules": 7, "per_nm2": 4.7, "bonds_to_the_face": {"N–Cu": {"for_each_molecule": 2.0, "mean_Å": 1.99}}, "heights_Å": [5.4, 5.7, 5.9, 5.9, 6.6, 7.1, 7.2], "spacing_Å": 3.9, "hidden_share": 1.0, "widest_opening_Å": 0.3, "charge_e": -0.48, "dipole_e_Å": 1.42, "work_function_eV": 3.21}, {"molecules": 8, "per_nm2": 5.4, "bonds_to_the_face": {"N–Cu": {"for_each_molecule": 2.0, "mean_Å": 1.99}}, "heights_Å": [5.2, 6.1, 6.9, 7.0, 7.1, 7.1, 7.3, 7.4], "spacing_Å": 3.6, "hidden_share": 1.0, "widest_opening_Å": 0.2, "charge_e": -0.48, "dipole_e_Å": 1.47, "work_function_eV": 3.16}, {"molecules": 9, "per_nm2": 6.1, "is": "the full layer", "bonds_to_the_face": {"N–Cu": {"for_each_molecule": 2.0, "mean_Å": 1.99}}, "heights_Å": [7.5, 7.5, 7.5, 7.5, 7.5, 7.5, 7.5, 7.5, 7.5], "spacing_Å": 4.4, "hidden_share": 0.98, "widest_opening_Å": 0.4, "charge_e": -0.48, "dipole_e_Å": 1.59, "work_function_eV": 3.0}, {"molecules": 10, "per_nm2": 6.7, "is": "one more than the full layer", "bonds_to_the_face": {"N–Cu": {"for_each_molecule": 2.1, "mean_Å": 2.03}}, "heights_Å": [7.4, 7.4, 7.5, 7.5, 7.5, 7.5, 7.5, 7.6, 7.6, 7.6], "spacing_Å": 3.3, "hidden_share": 0.99, "widest_opening_Å": 0.4, "charge_e": -0.48, "dipole_e_Å": 1.49, "work_function_eV": 3.12}]}, "full_layer": {"criterion": "By our own criterion the layer is full once further molecules would each gain over 0.5 eV less than the first, on average. That is the least limit that we use.", "molecules": 9, "per_nm2": 6.1, "count_by_each_method_among_the_listed_coverages": {"r²SCAN+rVV10": 9, "rev-vdW-DF2": 9, "optB88-vdW": 9, "RPBE": 9}}, "values": [{"quantity": "the energy of adding the first molecule", "eV": {"r²SCAN+rVV10": -0.4, "rev-vdW-DF2": -0.15, "optB88-vdW": -0.24, "RPBE": 0.94}, "agreement": "The slab's 3 methods with dispersion agree on the sign, and span 0.25 eV, or 62% of r²SCAN+rVV10's value. RPBE, without dispersion, has the opposite sign to r²SCAN+rVV10."}, {"quantity": "the mean energy of adding a molecule, up to the full layer", "eV": {"r²SCAN+rVV10": -0.33, "rev-vdW-DF2": -0.13, "optB88-vdW": -0.3, "RPBE": 1.19}, "agreement": "The slab's 3 methods with dispersion agree on the sign, and span 0.20 eV, or 61% of r²SCAN+rVV10's value. RPBE, without dispersion, has the opposite sign to r²SCAN+rVV10."}], "notes": ["On a 3×3 mesh of k-points, r²SCAN+rVV10 moves the first molecule's energy by -0.03 eV (7%).", "On a 3×3 mesh of k-points, r²SCAN+rVV10 moves the full layer's mean energy by -0.02 eV (6%)."], "structure": {"about": "The full layer as r²SCAN+rVV10 relaxed it, in Å, without the hydrogens on carbon. The vacuum lies along +z.", "cell_in_the_plane": [[13.08, 0.0], [-6.54, 11.33]], "molecules": ["C 6.35 0.89 18.77; C 6.74 1.56 17.46; C 6.27 0.77 16.24; C 6.63 1.40 14.90; N 6.15 0.58 13.78; H 5.68 -0.23 14.18", "C 4.17 4.66 18.77; C 4.56 5.33 17.46; C 4.09 4.54 16.24; C 4.45 5.17 14.90; N 3.97 4.35 13.78; H 3.50 3.55 14.18", "C 10.72 0.89 18.77; C 11.10 1.56 17.46; C 10.64 0.77 16.24; C 10.99 1.41 14.90; N 10.51 0.58 13.78; H 10.04 -0.22 14.18", "C 8.54 4.67 18.77; C 8.92 5.33 17.46; C 8.46 4.55 16.24; C 8.81 5.18 14.90; N 8.33 4.36 13.78; H 7.86 3.55 14.18", "C 6.35 8.44 18.77; C 6.73 9.10 17.46; C 6.27 8.32 16.24; C 6.63 8.95 14.90; N 6.15 8.13 13.78; H 5.68 7.32 14.18", "C 1.99 0.88 18.77; C 2.37 1.55 17.46; C 1.91 0.77 16.24; C 2.27 1.40 14.90; N 1.79 0.58 13.78; H 1.32 -0.23 14.18", "C -0.18 4.67 18.77; C 0.19 5.34 17.45; C -0.26 4.55 16.24; C 0.09 5.18 14.90; N -0.39 4.36 13.78; H -0.86 3.55 14.18", "C -2.36 8.44 18.77; C -1.98 9.11 17.46; C -2.45 8.32 16.24; C -2.09 8.95 14.90; N -2.57 8.13 13.78; H -3.04 7.33 14.18", "C 2.00 8.44 18.77; C 2.38 9.11 17.46; C 1.92 8.32 16.24; C 2.27 8.96 14.90; N 1.79 8.13 13.78; H 1.31 7.33 14.18"], "atoms_of_the_face_that_they_are_bonded_to": "Cu -1.45 5.06 12.24; Cu 0.74 3.79 12.24; Cu 2.91 5.06 12.24; Cu 0.73 1.28 12.24; Cu 5.10 3.79 12.24; Cu 7.28 5.06 12.24; Cu 2.92 0.02 12.24; Cu 5.09 1.28 12.24; Cu 9.46 3.79 12.24; Cu -3.63 8.83 12.24; Cu 7.28 0.02 12.24; Cu 9.46 1.28 12.24; Cu -1.44 7.57 12.24; Cu 0.73 8.83 12.24; Cu 11.64 0.01 12.24; Cu 2.92 7.57 12.24; Cu 5.09 8.83 12.24; Cu 7.28 7.57 12.24"}, "notes_on_the_results": {"doubts": ["At 200 °C, with the inhibitor at 100 Pa and what it gives off at 0.1 Pa, this layer's free energy is about 1.3 eV a cell above that of the clean face, by r²SCAN+rVV10 and a lone molecule's thermal terms. So it would fill only with more of the inhibitor, or less of that gas."]}, "run_times": ["search for a layer's packing with the learned potential PET-MAD and D3(BJ), 10 runs (123 to 258 atoms): 462 to 1,875 s each on 32 vCPUs (AMD EPYC, Intel Xeon).", "r²SCAN+rVV10 relaxation, with the learned potential PET-MAD choosing the steps, 3 runs (108 to 228 atoms): 96 to 219 s each on 16 vCPUs (AMD EPYC, Intel Xeon).", "r²SCAN+rVV10 single point, with a search for lower electronic states, 13 runs (108 to 258 atoms): 926 to 1,511 s each on 16 vCPUs (AMD EPYC).", "anneals by molecular dynamics, and relaxations with a learned potential, and not DFT, 10 runs (123 to 258 atoms): 59 to 194 s each on one shared H100.", "r²SCAN+rVV10 start of a relaxation, with the learned potential PET-MAD choosing the steps, 50 runs (123 to 258 atoms): 113 to 568 s each on 16 vCPUs (AMD EPYC, Intel Xeon).", "r²SCAN+rVV10 relaxation of a molecule in the DFT code, with the learned potential PET-MAD choosing the steps, 2 runs (2 to 16 atoms): 13 to 57 s each on 8 vCPUs (AMD EPYC, Intel Xeon).", "r²SCAN+rVV10 single point of a molecule in the DFT code, with a search for lower electronic states, 2 runs (2 to 16 atoms): 14 to 154 s each on 8 vCPUs (AMD EPYC, Intel Xeon).", "search for a layer's weakest molecule with the learned potential PET-MAD and D3(BJ) (243 atoms): 86 s on 16 vCPUs (AMD EPYC).", "rev-vdW-DF2 single point, with a search for lower electronic states, 12 runs (108 to 258 atoms): 425 to 872 s each on 16 vCPUs (AMD EPYC, Intel Xeon).", "optB88-vdW single point, with a search for lower electronic states, 12 runs (108 to 258 atoms): 437 to 1,056 s each on 16 vCPUs (AMD EPYC, Intel Xeon).", "RPBE single point, with a search for lower electronic states, 12 runs (108 to 258 atoms): 450 to 1,069 s each on 16 vCPUs (AMD EPYC, Intel Xeon).", "rev-vdW-DF2 single point of a molecule in the DFT code, with a search for lower electronic states, 2 runs (2 to 16 atoms): 14 to 28 s each on 8 vCPUs (AMD EPYC).", "optB88-vdW single point of a molecule in the DFT code, with a search for lower electronic states, 2 runs (2 to 16 atoms): 14 to 31 s each on 8 vCPUs (AMD EPYC).", "RPBE single point of a molecule in the DFT code, with a search for lower electronic states, 2 runs (2 to 16 atoms): 7 to 17 s each on 8 vCPUs (AMD EPYC).", "r²SCAN+rVV10 single point, with a search for lower electronic states, 3 runs (108 to 243 atoms): 623 to 2,111 s each on 32 vCPUs (AMD EPYC, Intel Xeon)."]}